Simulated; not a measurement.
{"formula": "CsK2SbI6", "space_group": "R3", "property": "Mössbauer parameters", "of": {"nucleus": "121Sb"}, "method": {"name": "r²SCAN+rVV10", "program": "dft", "known_error": "In our tests its isomer shifts missed 16 measured ones by 0.5 mm/s on average, and its quadrupole couplings missed 83 measured ones of various elements, three of them Sb's, by 10% in the median."}, "notes": ["The parameters are for atoms at rest. Velocities are for the γ ray of 37.13 keV. The coupling is eQVzz, for the ground level's tabulated quadrupole moment Q of −543 mb (Stone, IAEA, INDC(NDS)-0833, 2021).", "The isomer shift is against InSb, from the density at the nucleus by a straight line that is fitted to the measured shifts of 16 sites. In our tests that line put InSb itself at +0.47 mm/s, and not at zero. How well it ranks similar crystals hasn't been tested.", "Spin–orbit coupling is left out, which can move the gradients at and beside Sb and I. In our tests it moved some heavy elements' by next to nothing, and Bi's in Bi₂Se₃ by over half.", "The remaining notes are on the crystal's structure and ground state.", "The gap of a halide in r²SCAN+rVV10 is typically 25 to 35% too narrow, by our tests.", "With spin–orbit coupling a gap in r²SCAN+rVV10 is usually too narrow, so it needn't be nearer the real one than the gap without."], "structure": {"cell": {"a": 8.696, "c": 22.39}, "sites": [["Cs", "3a", 0, 0, 0], ["K", "3a", 0, 0, 0.1967], ["K", "3a", 0, 0, 0.7243], ["Sb", "3a", 0, 0, 0.5236], ["I", "9b", 0.0533, 0.3658, 0.1123], ["I", "9b", 0.081, 0.7056, 0.273]], "relaxed_in": "r²SCAN+rVV10", "starting_structure": "a calculated one from the Alexandria database"}, "values": {"sites": {"Sb": {"isomer_shift_mm_per_s": -8.54, "quadrupole_coupling_mm_per_s": 0.18, "Vzz_1e21_V_per_m2": -0.4, "asymmetry": 0, "Vzz_axis": "along c"}}}, "ground_state": {"method": "r²SCAN+rVV10", "program": "dft", "energy_above_hull_meV_per_atom": 77, "magnetic_order": "none"}, "notes_on_the_results": {"notes": ["By Löwdin's projections, Sb's valence shell holds 1.97 s and 2.37 p electrons, of which the p orbital along the axis of Vzz holds 0.79 electrons, and the two across it 0.79 each on average. These counts move charge from anions to cations, so they compare only between sites with like neighbours, and to about 0.03 electron. In our tests an imbalance of under 0.2 electron followed the gradient poorly. In a few test crystals an s electron was worth about −19 mm/s of shift, and a p electron +1."]}, "run_times": {"this_property": ["r²SCAN+rVV10 single point with electric field gradients (10 atoms, 98 k-points): 28 s on 4 vCPUs (AMD EPYC).", "r²SCAN+rVV10 single point (10 atoms, 98 k-points): 35 s on 4 vCPUs (AMD EPYC).", "Together these used 4.2 vCPU-minutes."]}}